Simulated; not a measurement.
{"formula": "Cs3PO4", "space_group": "Pnma", "property": "spin–orbit splittings at the band edges", "method": {"name": "r²SCAN with spin–orbit coupling", "program": "dft", "known_error": "In our tests on 11 semiconductors with no atom heavier than tellurium, r²SCAN's split-off energies were typically 5% under the measured ones (in Carrier and Wei, arXiv:cond-mat/0403409), while its gaps are usually too narrow, and its spin splittings have had only one test against measurement (Sakano et al., arXiv:1205.3005)."}, "notes": ["The bands, and so the gap, were made self-consistent with spin–orbit coupling, with no atom moved.", "The crystal has an inversion, which with time reversal keeps every level twofold, so no band's spins are split.", "The remaining notes are on the crystal's structure and ground state.", "The gap in r²SCAN is typically 20 to 30% too narrow, by our tests."], "values": {"r²SCAN_gap_without_the_coupling_eV": 4.26, "r²SCAN_gap_with_the_coupling_eV": 4.26, "valence_top_at": "Γ", "conduction_bottom_at": "Γ", "valence_spin_splitting_meV": 0, "valence_spin_splitting_coefficient_α_eV_Å": 0, "conduction_spin_splitting_meV": 0, "conduction_spin_splitting_coefficient_α_eV_Å": 0}, "structure": {"cell": {"a": 12.239, "b": 8.933, "c": 6.478}, "sites": [["Cs", "4c", 0.0762, 0.25, 0.1404], ["Cs", "8d", 0.1452, 0.0081, 0.6824], ["P", "4c", 0.3877, 0.25, 0.7737], ["O", "4c", 0.2781, 0.25, 0.8956], ["O", "4c", 0.4837, 0.25, 0.9319], ["O", "8d", 0.1053, 0.6069, 0.1382]], "relaxed_in": "r²SCAN", "starting_structure": "a calculated one from the Materials Project"}, "ground_state": {"method": "r²SCAN", "program": "dft", "energy_above_hull_meV_per_atom": 0, "magnetic_order": "none"}, "notes_on_the_results": {"notes": ["Without the coupling, neither edge is a threefold level that lies clear of the other bands, so no split-off energy is given."]}, "run_times": {"this_property": ["r²SCAN+SOC single point with band energies (32 atoms, 18 k-points, with a search for the band edges over many further k-points): 40 s on 16 vCPUs (AMD EPYC)."]}}